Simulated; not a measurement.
{"formula": "Mo12NiAl3", "space_group": "Pmmm", "property": "plasma frequency and Fermi velocity", "method": {"name": "r²SCAN", "program": "The DFT code and BoltzTraP2 26.3.1", "known_error": "In our tests on 28 metals, its plasma frequencies missed the measured ones by 13% in the median and were mostly too high, most of all in the magnets Fe and FeSn, at 1.7 and 2.6 times the measured."}, "notes": ["BoltzTraP2 interpolated the bands from 2555 irreducible k-points. The sums over the Fermi surface are at 300 K, without spin–orbit coupling. The plasma frequency is Drude's, unscreened. All electrons are taken to have one mean free path λ, which isn't calculated. Correlations that make electrons heavier are left out."], "structure": {"cell": {"a": 4.928, "b": 4.921, "c": 9.86}, "sites": [["Mo", "2i", 0.2484, 0, 0], ["Mo", "2j", 0.2515, 0, 0.5], ["Mo", "2r", 0, 0.5, 0.1243], ["Mo", "2r", 0, 0.5, 0.3747], ["Mo", "4v", 0.5, 0.2495, 0.2468], ["Ni", "1f", 0.5, 0.5, 0], ["Al", "1h", 0.5, 0.5, 0.5], ["Al", "2q", 0, 0, 0.2495]], "relaxed_in": "r²SCAN", "starting_structure": "a calculated one from the Materials Project"}, "values": {"plasma_frequency_eV": 2.78, "rms_fermi_velocity_1e5_m_per_s": 3.0, "resistivity_times_mean_free_path_1e-16_ohm_m2": 20.6, "lowest_plasma_frequency_eV": 1.87, "highest_plasma_frequency_eV": 3.14, "resistivity_times_mean_free_path_along_best_axis_1e-16_ohm_m2": 16.4, "resistivity_times_mean_free_path_along_worst_axis_1e-16_ohm_m2": 40.6}, "ground_state": {"method": "r²SCAN", "program": "dft", "energy_above_hull_meV_per_atom": 46, "magnetic_order": "none"}, "notes_on_the_results": {"notes": ["The plasma frequency is 3.14 eV along a, 3.12 along b and 1.87 along c, with a root mean square of 2.78. On their own k-mesh, these sums have 0.49 states per eV and atom at the Fermi level.", "The resistivity times λ is 16.4 × 10⁻¹⁶ Ω m² along a, 16.7 along b and 40.6 along c, with a harmonic mean of 20.6."]}, "run_times": {"this_property": ["r²SCAN single point with band energies, 12 runs (16 atoms, 180 k-points): from 18 s (bands at 64 k-points) to 82 s (bands at 500 k-points) on 16 vCPUs, summing to 8.1 min.", "BoltzTraP2, band interpolation and Boltzmann transport, 5 runs (16 atoms): from 4 s (10 bands, 64 irreducible k-points) to 58 s (11 bands, 2,555 irreducible k-points) on 4 vCPUs (AMD EPYC), summing to 84 s.", "Together these used 2.2 vCPU-hours."]}}